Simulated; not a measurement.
{"formula": "Ba3In2NpO9", "space_group": "P-3m1", "property": "relaxed structure and formation energy", "method": {"name": "r²SCAN", "program": "dft", "known_error": "On compounds of Pa to Cm in our tests, with or without rVV10, it missed over 50 measured formation enthalpies by 0.07 to 0.08 eV per atom and 147 volumes by 2.2% on average."}, "notes": ["A learned potential took the relaxation's first steps, and DFT finished it. No distortion of lower symmetry was looked for, except any that an order of spins or orbitals brings, so the crystal may be unstable against one.", "The values with spin–orbit coupling rest on a further run, with no atom moved and the spins started along c. All the others leave it out. With Pa to Cm we haven't tested the coupling's effect on the formation energy against measurement, and it can differ much between functionals and between programs.", "The hull is built from a list of measured and predicted phases of these elements, in the same method. Most of those were relaxed by a learned potential and then loosely by DFT, which in a few left the potential's cell as it was.", "In our tests the cohesive energies of Th to Cm missed by up to 1 eV per atom.", "A label such as Ba1 counts that element's sites, in the structure's order.", "The formation energy is relative to bcc Ba, tetragonal In, α-Np and O₂ molecules.", "Our list of phases has no other structure of this formula, so none was compared.", "A partly filled 5f shell has several states in r²SCAN, and a calculation can end in one that is up to 0.1 eV per atom above the lowest, with another gap and another ranking of the magnetic orders.", "The moments on neptunium are the spins alone, without the orbital moment, which opposes the spin and is usually as large or larger. The real moments on neptunium, and their order, may be quite different, or they may vanish.", "Neptunium has no stable isotope, so this crystal is radioactive.", "Its gap is called direct or indirect in the zone of the magnetic cell, which is twice as large as the crystal's primitive cell and folds its bands. r²SCAN puts the filled 5f levels of neptunium too high and the empty ones too low, so the real gap may be much wider than r²SCAN's, as it was by 1.5 to 2 eV in our tests of three dioxides.", "With spin–orbit coupling a gap in r²SCAN is usually too narrow, so it needn't be nearer the real one than the gap without.", "r²SCAN can choose the wrong magnetic order, or give one to a crystal that really has none."], "structure": {"cell": {"a": 6.002, "c": 7.382}, "sites": [["Ba", "1a", 0, 0, 0], ["Ba", "2d", "1/3", "2/3", 0.3055], ["In", "2d", "1/3", "2/3", 0.8389], ["Np", "1b", 0, 0, 0.5], ["O", "3e", 0.5, 0, 0], ["O", "6i", 0.162, 0.838, 0.6609]], "relaxed_in": "r²SCAN", "before_relaxation": {"source": "a calculated one from the Alexandria database", "space_group": "P-3m1", "cell": {"a": 6.074, "c": 7.467}, "sites": [["Ba", "1a", 0, 0, 0], ["Ba", "2d", "1/3", "2/3", 0.3043], ["In", "2d", "1/3", "2/3", 0.8382], ["Np", "1b", 0, 0, 0.5], ["O", "3e", 0.5, 0, 0], ["O", "6i", 0.1612, 0.8388, 0.6604]]}}, "values": {"formation_energy_eV_per_atom": -2.778, "energy_above_hull_meV_per_atom": 0, "cohesive_energy_eV_per_atom": 5.5, "band_gap_eV": 2.27, "gap_is_direct": false, "least_direct_gap_eV": 2.31, "density_g_per_cm3": 7.37, "volume_Å3_per_atom": 15.35, "magnetic_order": "antiferromagnetic", "kind_of_order_is_decided_in_this_method": true, "net_moment_μB_per_formula_unit": 0.0, "formation_energy_with_spin_orbit_eV_per_atom": -2.797, "band_gap_with_spin_orbit_eV": 1.94, "dimensions_of_bonding": 3, "is_polar": false, "nearest_neighbours_Å": {"Np–O": 2.06, "In–O": 2.1, "Ba–O": 2.84}, "neighbours": {"Ba1": "12 O (6 at 3.00 and 6 at 3.02 Å) [BaO₁₂ cuboctahedron]", "Ba2": "12 O (3 at 2.84, 6 at 3.01 and 3 at 3.17 Å) [BaO₁₂ cuboctahedron]", "In": "6 O (3 at 2.10 and 3 at 2.21 Å) [InO₆ octahedron]", "Np": "6 O at 2.06 Å [NpO₆ octahedron]", "O1": "2 In at 2.10 Å (180° apart) and 4 Ba (2 at 2.84 and 2 at 3.00 Å)", "O2": "1 Np at 2.06 Å, 1 In at 2.21 Å and 4 Ba (2 at 3.01, 1 at 3.02 and 1 at 3.17 Å)"}, "shortest_distances_of_other_pairs_Å": {"Ba–In": 3.44, "Ba–Np": 3.69}, "lowest_mixture_of_other_formulas": [{"formula": "Ba3NpO6", "space_group": "P2_1/c", "share_of_atoms": 0.667, "formation_energy_eV_per_atom": -3.199, "structure_is_from": "our own calculations"}, {"formula": "In2O3", "space_group": "Ia-3", "share_of_atoms": 0.333, "formation_energy_eV_per_atom": -1.851, "structure_is_from": "the Materials Project"}], "energy_above_that_mixture_meV_per_atom": -28}, "notes_on_the_results": {"notes": ["Through its 12 O, Ba1 shares faces with 6 Ba, 6 In and 2 Np, and corners with 12 Ba. Through its 12 O, Ba2 shares faces with 6 Ba, 5 In and 3 Np, and corners with 12 Ba. Through its 6 O, In shares faces with 8 Ba, and corners with 3 In (In–O–In 180°) and 3 Np. Through its 6 O, Np shares faces with 8 Ba, and corners with 6 In."]}, "run_times": {"relaxation_and_ground_state": ["The learned potential PET-OMat, first guess at the structure, which DFT may not use (15 atoms): 11 s on 4 vCPUs (AMD EPYC).", "r²SCAN single point, 6 runs: from 10 s (15 atoms, 36 k-points, light settings) to 51 s (15 atoms, 144 k-points, spin-polarised) on 4 vCPUs (Intel Xeon), summing to 3.0 min.", "r²SCAN single point, 7 runs (spin-polarised): from 10 s (30 atoms, 32 k-points, light settings) to 94 s (30 atoms, 72 k-points) on 16 vCPUs, summing to 4.3 min.", "r²SCAN relaxation (15 atoms, 36 k-points, spin-polarised, 5 steps): 66 s on 4 vCPUs (Intel Xeon).", "r²SCAN single point with band energies, 3 runs (30 atoms, spin-polarised): from 19 s (18 k-points, bands at 10 k-points) to 68 s (72 k-points, bands at 72 k-points) on 16 vCPUs (AMD EPYC), summing to 2.5 min.", "r²SCAN+SOC single point with band energies, 2 runs (30 atoms, 18 k-points): 3.0 min (bands at 10 k-points) and 33 min (with a search for the band edges over many further k-points) on 16 vCPUs (AMD EPYC).", "Together these used 12 vCPU-hours."]}}